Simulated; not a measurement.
{"property": "how strain changes a hop's barrier", "host": "C54 TiSi2", "formula": "TiSi2", "defect": "an interstitial F", "symbol": "F_i", "method": "Plane-wave PAW DFT, in a supercell of 96 sites with 4×4×4 k-points, Methfessel–Paxton smearing of 0.2 eV and the defect's own symmetry, at 0 K and without vibrations, dispersion or spin–orbit coupling. The starts are the lowest form and the highest saddle of the lowest path for long-range travel that a search with elastic bands had found in r²SCAN, without strain and with an older build. PBEsol relaxed the atoms to 0.005 eV/Å without strain, and to 0.01 at each strain of the series. The saddle, to twice those forces, came from a minimum-mode search on 2×2×2 k-points that tested its curvature and order once but not its ends, and was mostly followed by relaxations across that mode and our own Newton steps along it. r²SCAN and RPBE each moved the atoms again, without strain. Each method has its own lattice and elastic constants, and its cutoff's middle is 510 eV in PBEsol, 570 eV in r²SCAN and 510 eV in RPBE. Each relaxed cell was searched for lower electronic states of that symmetry. A strained one starts from the unstrained structure and magnetic order, so another form may come lower under strain. Dipoles come from the stress less the perfect supercell's, averaged over the defect's own symmetry.", "known_error": "This kind missed its check against measurements. The main methods missed five measured migration volumes, all small and four of them in metals, by 93% of their mean size on average, and one in its sign. PBEsol came within 15% on average of ten activation volumes of diffusion in Cu, Ag, Au and Al, but those are mostly the vacancy's formation. Five interstitials' anisotropies at rest in bcc metals came within 4% on average, though four were measured only as one range. No compound or saddle's anisotropy was checked. The k-mesh suits the barrier and the migration volume, in which its error mostly cancels, but is coarse for each state's own relaxation volume and dipole. ", "definitions": "Strain and stress are positive in tension. The conventional cell's a lies along x and its b in the plane of x and y, and tensors are listed as xx, yy, zz, yz, xz and xy. The elastic dipole is minus the formation energy's slope in the strain, with the atoms' chemical potentials fixed. The relaxation volume is that energy's slope in the pressure, where 1 Å³ is 6.24 meV/GPa. It's the crystal's change of volume at a fixed number of sites. An atom's listed neighbours are only its nearest, and may leave out bonds that are over about a tenth longer. The barrier is the saddle's energy over the lowest form's, which needn't lie beside it, and leaves out the defect's formation. The migration dipole is the saddle's less the mean over the lowest form's orientations, and a positive migration volume means that pressure raises the barrier. Under biaxial strain the crystal is a film on the named plane with a free face, and under uniaxial stress a bar along the named direction with free sides, both by linear elasticity.", "notes": ["In this host the slopes under biaxial strain or uniaxial stress may depend on the k-mesh. In three of eight repeats on a finer k-mesh in non-cubic metals, a single defect's slope under biaxial strain or uniaxial stress moved by 12 to 17%, while its volume held.", "Another saddle on the path lay within 0.15 eV of this one, and could become the highest under strain.", "Another form lay within 0.15 eV of the lowest, and could fall below it under strain.", "Another path's top lay within 0.15 eV of this saddle, and could come lower under strain.", "Without strain, one such path runs only along one line, or any equivalent one, and the search found none as low that spreads further."], "host_crystal": {"space_group": "Fddd", "a_b_c_Å": {"PBEsol": [4.76, 8.179, 8.5], "r²SCAN": [4.779, 8.228, 8.52], "RPBE": [4.836, 8.32, 8.61]}, "volume_per_atom_Å3": {"PBEsol": 13.79, "r²SCAN": 13.96, "RPBE": 14.44}, "bulk_modulus_GPa": {"PBEsol": 151, "r²SCAN": 147, "RPBE": 134}, "elastic_constants_in_PBEsol_GPa": {"C11": 336, "C12": 31, "C13": 87, "C22": 338, "C23": 27, "C33": 428, "C44": 76, "C55": 111, "C66": 124}}, "lowest_form": {"structure_in_PBEsol": {"point_group_within_0.04_Å": "1", "in_words": "One F has 1 Si at 1.73 Å, 1 Ti at 1.94 Å and 1 Ti at 2.11 Å, and lies 1.06 Å from a site of Si, which in the perfect crystal has 10 neighbours at a mean 2.65 Å. One Si has 1 F at 1.73 Å, 2 Si at 2.32 to 2.38 Å and 3 Ti at 2.47 to 2.50 Å, and lies 0.80 Å from a site of Si, which in the perfect crystal has 10 neighbours at a mean 2.65 Å.", "nearest_atoms_Å": ["Si -0.76 -0.41 0.07", "F 0.76 0.41 -0.07", "Ti 2.35 1.43 0.35", "Ti 1.09 -0.73 -1.82", "Si -2.74 -1.58 0.39", "Si -1.43 0.71 -1.91", "Ti -1.35 -0.73 2.45", "Ti -2.53 1.33 0.31", "Ti -0.12 -2.83 0.32"]}, "Bader_charges_and_volumes_in_PBEsol": "F -0.95 e and 8.6 Å³; Si -0.04 e and 13.3 Å³; the perfect host's Si -0.54 e and 15.6 Å³; the perfect host's Ti +1.08 e and 10.2 Å³", "elastic_dipole_eV": {"PBEsol": [15.8, 13.4, 10.6, -0.2, -1.1, 4.3], "r²SCAN": [15.9, 14.2, 10.9, -0.3, -0.9, 4.1], "RPBE": [15.5, 13.7, 10.8, -0.1, -0.7, 4.0]}, "relaxation_volume_Å3": {"PBEsol": 14.3, "r²SCAN": 15.3, "RPBE": 16.3}}, "saddle": {"structure_in_PBEsol": {"point_group_within_0.04_Å": "1", "in_words": "One F lies between the sites, with 2 Ti at 1.95 to 2.04 Å and 2 Si at 2.00 to 2.04 Å. The host's other largest moves are Si by 0.57 Å and Si by 0.50 Å.", "nearest_atoms_Å": ["F 0.00 0.00 0.00", "Ti 0.95 1.67 0.31", "Si -1.98 -0.19 0.12", "Ti -0.33 -0.65 -1.91", "Si 0.89 -1.79 0.37"]}, "Bader_charges_and_volumes_in_PBEsol": "F -0.93 e and 8.6 Å³", "elastic_dipole_eV": {"PBEsol": [11.7, 15.3, 12.2, 0.5, -1.4, 3.4], "r²SCAN": [12.4, 16.2, 13.2, 0.2, -1.3, 4.0], "RPBE": [12.0, 15.5, 12.6, 0.4, -1.0, 3.4]}, "relaxation_volume_Å3": {"PBEsol": 14.0, "r²SCAN": 15.4, "RPBE": 16.3}}, "hop": {"largest_moves_between_its_ends": "F by (1.3, -0.8, 0.0) Å", "barrier_eV": {"PBEsol": 0.23, "r²SCAN": 0.33, "RPBE": 0.24}, "migration_dipole_eV": {"PBEsol": [-4.1, 1.9, 1.6, 0.5, -1.4, 3.4], "r²SCAN": [-3.5, 2.0, 2.2, 0.2, -1.3, 4.0], "RPBE": [-3.4, 1.7, 1.8, 0.4, -1.0, 3.4]}, "migration_volume_Å3": {"PBEsol": -0.3, "r²SCAN": 0.2, "RPBE": 0.0}, "slopes_of_the_barrier": {"meV_per_%_of_biaxial_strain": {"(0 0 1)": {"PBEsol": 26, "r²SCAN": 21, "RPBE": 22}}, "meV_per_%_of_strain_under_uniaxial_stress": {"[1 0 0]": {"PBEsol": 45, "r²SCAN": 41, "RPBE": 39}}}, "classical_rates_with_an_assumed_prefactor_of_1e13_per_s": {"at_400_°C": {"log10_of_hops_per_s": {"PBEsol": 11.2, "r²SCAN": 10.5, "RPBE": 11.2}, "factor_at_1_GPa_of_pressure": {"PBEsol": 1.0, "r²SCAN": 0.98, "RPBE": 1.0}, "range_of_the_methods_in_decades": 0.7}}}, "agreement_of_the_methods": "Each of the defect's volumes and slopes has 3 methods. Of the 4 that aren't close to zero, they agree on every sign, and their range is a median 14% of the largest size.", "series_in_PBEsol": {"hydrostatic_pressure": {"volume_change_%": [-1.5, 0.0, 1.5], "pressure_GPa": [2.35, 0.0, -2.19], "lowest_form": {"mean_distance_from_F_to_its_1_nearest_Si_Å": [1.721, 1.73, 1.739]}, "saddle": {"mean_distance_from_F_to_its_2_nearest_Ti_Å": [1.988, 1.995, 2.001]}, "barrier_eV": [0.23, 0.234, 0.237]}, "biaxial_strain_on_(0 0 1)": {"strain_%": [-2.0, -1.0, 0.0, 1.0, 2.0], "stress_GPa": [-7.89, -3.73, 0.0, 3.33, 6.28], "volume_change_per_unit_strain": 1.73, "lowest_form": {"mean_distance_from_F_to_its_1_nearest_Si_Å": [1.704, 1.717, 1.73, 1.744, 1.76]}, "saddle": {"mean_distance_from_F_to_its_2_nearest_Ti_Å": [1.985, 1.99, 1.995, 1.998, 2.002]}, "barrier_eV": [0.177, 0.206, 0.234, 0.26, 0.284]}, "uniaxial_stress_along_[1 0 0]": {"strain_%": [-1.0, 0.0, 1.0], "stress_GPa": [-3.27, 0.0, 3.06], "volume_change_per_unit_strain": 0.73, "lowest_form": {"mean_distance_from_F_to_its_1_nearest_Si_Å": [1.723, 1.73, 1.738]}, "saddle": {"mean_distance_from_F_to_its_2_nearest_Ti_Å": [1.995, 1.995, 1.995]}, "barrier_eV": [0.189, 0.234, 0.279]}}, "run_times": ["PBEsol relaxation and search for lower states of the perfect supercell, in the DFT code (96 atoms): 94 s on 32 vCPUs (AMD EPYC).", "PBEsol relaxation and search for lower states, in the DFT code (97 atoms): 224 s on 32 vCPUs (AMD EPYC).", "PBEsol relaxations and searches for lower states under strain of the perfect supercell, in the DFT code, 3 runs (96 atoms): 203 to 363 s each on 32 vCPUs (AMD EPYC).", "PBEsol relaxations and searches for lower states under strain, in the DFT code, 3 runs (97 atoms): 426 to 773 s each on 32 vCPUs (AMD EPYC).", "PBEsol saddle search, in the DFT code (97 atoms): 116 s on 32 vCPUs (AMD EPYC).", "PBEsol saddle search and search for lower states, in the DFT code (97 atoms): 228 s on 32 vCPUs (AMD EPYC).", "PBEsol saddle searches and searches for lower states under strain, in the DFT code, 3 runs (97 atoms): 411 to 1,038 s each on 32 vCPUs (AMD EPYC).", "r²SCAN relaxation and search for lower states of the perfect supercell, in the DFT code (96 atoms): 141 s on 32 vCPUs (AMD EPYC).", "r²SCAN relaxation and search for lower states, in the DFT code (97 atoms): 697 s on 32 vCPUs (AMD EPYC).", "r²SCAN saddle search and search for lower states, in the DFT code (97 atoms): 463 s on 32 vCPUs (AMD EPYC).", "RPBE relaxation and search for lower states of the perfect supercell, in the DFT code (96 atoms): 83 s on 32 vCPUs (AMD EPYC).", "RPBE relaxation and search for lower states, in the DFT code (97 atoms): 213 s on 32 vCPUs (AMD EPYC).", "RPBE saddle search and search for lower states, in the DFT code (97 atoms): 256 s on 32 vCPUs (AMD EPYC)."]}